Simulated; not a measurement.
{"formula": "Ca2Nb2O7", "space_group": "Fd-3m", "property": "vacancy", "of": {"defect": "Ca vacancy", "charge": 0}, "method": {"name": "r²SCAN supercell, relaxed in a fixed cell", "program": "dft", "known_error": "In 25 pure metals the vacancy's energy was 0.3 eV from the measured one on average and up to 1.1 eV off, and five vacancies other than O's in compounds with a gap were 0.2 to 1.1 eV too low; no alloy or metallic compound was checked, and of magnetic compounds only two oxides, whose O vacancies were 0.3 and 0.9 eV too high."}, "notes": ["Only the neutral defect was calculated, though in a crystal with a gap a charged one may cost less.", "The remaining notes are on the crystal's structure and ground state.", "A real form can lie above another if it is made at high pressure or temperature. DFT can also misrank two forms, as r²SCAN puts rutile above anatase, and hcp Co above bcc.", "The gap in r²SCAN is typically 20 to 30% too narrow, by our tests."], "values": {"formation_energy_with_its_atom_put_in_its_element_eV": null, "element_as": null, "change_of_net_moment_muB": null}, "structure": {"origin_choice": 2, "cell": {"a": 10.435}, "sites": [["Ca", "16c", 0, 0, 0], ["Nb", "16d", 0.5, 0.5, 0.5], ["O", "8a", 0.125, 0.125, 0.125], ["O", "48f", 0.4325, 0.125, 0.125]], "relaxed_in": "r²SCAN", "starting_structure": "a calculated one from the Materials Project"}, "ground_state": {"method": "r²SCAN", "program": "dft", "energy_above_hull_meV_per_atom": 40, "magnetic_order": "none"}, "notes_on_the_results": {"notes": ["Its energy isn't settled. The electrons or holes that it frees crowd the bands of so small a supercell, which can make its energy far too high. In a supercell of 88 atoms that repeats every 10.4 Å, the calculation gave 8.58 eV for the vacancy, against fcc Ca (space group Fm-3m). That is after 1.33 eV was taken off, by an estimate, for electrons or holes that crowd the bands. A lone vacancy's energy in this crystal may be very different, so nothing here counts as a value. A learned potential (PET-OMat) gave DFT its first guess. Three further starting structures for DFT had a new bond between two of the vacancy's anions. Those gave no clearly lower form.", "The remaining notes are on the crystal's structure and ground state.", "The crystal lies 40 meV per atom above another structure of this formula, in space group Pna2_1."]}, "run_times": {"this_property": ["The learned potential PET-OMat, relaxations of a supercell with a vacancy (87 atoms, 1 defect position): 78 s on 16 vCPUs (AMD EPYC).", "r²SCAN relaxation in a fixed cell, 6 runs (4 k-points): from 18 s (88 atoms, 5 steps) to 76 s (87 atoms, 14 steps) on 16 vCPUs (AMD EPYC), summing to 4.7 min.", "r²SCAN single point, 8 runs (87 atoms): from 24 s (3×3×3 k-mesh) to 33 s (4 k-points, spin-polarised) on 16 vCPUs (AMD EPYC), summing to 3.8 min.", "r²SCAN single point, 3 runs: from 3 s (22 atoms, 16 k-points) to 27 s (87 atoms, 4 k-points) on 4 vCPUs (AMD EPYC), summing to 42 s.", "Together these used 2.7 vCPU-hours.", "Its runs, timed or not, include those on the perfect crystal, but not any shared ones behind its element's energy."]}}